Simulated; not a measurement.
{"material": "amorphous SiO₂/largely crystalline HfO₂ with an oxide layer of 75% Al and 25% Ag", "family": "dipole layers between amorphous silica and largely crystalline hafnia", "design": {"dopant": "Al", "codopant": "Ag", "share": 25}, "added_cations_1e14_per_cm2": {"Ag": 1.81, "Al": 5.44}, "method": "Learned potentials made this structure. NEP89 quenched the two films, and PET-MAD relaxed them, and then, with every mass set to 25 u, melted the middle of the stack at 5000 K, held it at 3200 K for 4.5 ps, cooled it to 1400 K in 9 ps and then to 100 K, and relaxed it. r²SCAN at 500 eV (PAW, Γ point, dipole correction) then relaxed it for up to 12 steps, towards 0.12 eV/Å. Atoms tagged 0 stayed where the potentials put them, and those tagged 2 moved as one body. The undoped stacks' and crystalline oxides' values were calculated beforehand in the DFT code, with the same PAW files. A threshold shift is the vacuum step of a blank, which is the same stack with a layer of HfO₂, less this stack's.", "check_against_measurements": "This method missed its check: for six elements, differences between mean shifts were 0.32 V off, where 0.25 was allowed and predicting no change gives 0.44. That supports a large change's direction, and not its size. The other quantities are unchecked. No measured shift was compared for Ag. Measured with Al alone, in other stacks: +40 mV for each 10¹⁴/cm² (Suarez-Segovia et al., IEEE Electron Device Letters), and +0.12 V for 0.56 nm of its oxide (Zheng et al., IEEE Transactions on Electron Devices, 2022).", "limits": "There is no silicon channel, gate metal or fixed charge, and the layer was put at the interface by hand. The potentials have no explicit long-range electrostatics. PET-MAD's energies favour large dipoles more than r²SCAN's do, so it probably exaggerates differences between layers. The slab's free faces can set its gap. The melt's height is fixed by an assumed volume for each oxide, which the added thickness mostly repeats.", "note": "This is one small glass. Its step scatters from glass to glass by 0.6 to 1.2 V, depending on the layer, so only the mean of many is a prediction. A state's shares are as the DFT code divides it among the atoms, and another division would give other shares.", "zero_of_the_shifts": "The blank only adds HfO₂ to HfO₂, which should shift nothing, yet its vacuum step lies 0.26 ± 0.05 V from that of the stack with no layer, for an unknown cause. So the zero of these shifts is unsure by about that much, and those from the blank were mostly more negative than the measured ones.", "threshold_shift_of_all_cells_V": {"mean": -0.353, "standard_error": 0.078, "cells": 125, "mean_from_the_stack_with_no_layer": -0.095}, "r2SCAN": {"vacuum_step_hafnia_less_silica_eV": -0.408, "slab_gap_eV": 3.735, "highest_filled_state_shares": {"Si": 0.01, "O": 0.46, "Hf": 0.03, "Al": 0.0, "Ag": 0.51}, "lowest_empty_state_shares": {"Si": 0.08, "O": 0.53, "Hf": 0.04, "Al": 0.03, "Ag": 0.33}, "threshold_shift_V": -1.567, "largest_force_left_eV_per_angstrom": 0.112, "dopants": {"Ag": {"effective_coordination_number": 3.59, "oxygen_bond_angstrom": 2.319, "share_of_its_oxygens_on_Si": 0.57, "share_of_its_oxygens_on_Hf": 0.57}, "Al": {"effective_coordination_number": 4.43, "oxygen_bond_angstrom": 1.804, "share_of_its_oxygens_on_Si": 0.33, "share_of_its_oxygens_on_Hf": 0.71}}, "Si_O_Si_bridges": 44, "oxygens_on_one_Si": 8, "O_O_bonds": 0}, "structure_from_the_learned_potentials": {"cell_angstrom": [10.5, 10.5, 29.0], "elements": "Si Si O O O Si O Si Si O O Si O O Si O O O O O O Si O O Si Si Si Si O O O Si O O O O Si O Si O O O O O Si O O O Si O O Si O Si O O Si O O O Si O Si O O O O O Si O Si O O O O Hf O Hf O Hf O O Hf O Hf Hf O O Hf O O O Hf O Hf O Hf O O O Hf O Hf O Hf Hf O Hf O O O O O O O O O O O O Hf O O O O Hf Hf O O Hf O O O Hf Hf Hf O Hf O O Hf O O O Al O O O Ag Al O Al O Al Al O O O Al Ag O O", "tags": "011011000100011110110110101111011001110111111100100100111010000011000100212111112222122221121212211111221112212111212121221212121222212221112211111111111111111111", "positions_angstrom": [[5.265, 9.789, 6.547], [7.523, 5.774, 9.573], [1.969, 5.807, 13.847], [4.364, 3.748, 6.952], [8.563, 5.227, 10.698], [1.481, 4.608, 12.873], [2.082, 4.79, 7.603], [4.171, 7.804, 8.561], [0.012, 1.104, 7.274], [3.916, 9.987, 12.221], [4.382, 6.175, 8.28], [0.307, 8.926, 6.283], [2.952, 1.602, 7.757], [2.271, 2.596, 15.842], [8.756, 9.15, 11.494], [8.886, 0.268, 11.388], [0.503, 0.847, 14.818], [5.263, 8.869, 7.925], [9.639, 2.816, 11.195], [9.537, 8.468, 12.761], [6.665, 4.502, 9.073], [3.692, 8.437, 11.679], [1.798, 2.942, 9.475], [0.81, 10.486, 6.386], [9.775, 7.691, 14.169], [8.231, 9.89, 6.52], [2.211, 7.443, 14.029], [6.457, 7.373, 11.84], [2.788, 3.944, 12.221], [2.271, 1.44, 13.192], [0.596, 0.721, 8.772], [8.388, 1.82, 11.621], [0.692, 3.532, 13.936], [3.448, 6.298, 5.911], [4.139, 8.991, 5.621], [7.183, 8.828, 11.798], [3.253, 0.966, 11.994], [7.218, 2.272, 10.579], [2.056, 1.378, 9.09], [2.372, 7.946, 12.462], [9.243, 8.385, 10.126], [10.302, 1.494, 17.517], [6.521, 6.816, 10.312], [4.946, 4.318, 13.614], [9.902, 4.328, 10.648], [4.497, 1.983, 12.172], [1.498, 8.148, 5.492], [10.365, 4.466, 9.079], [1.511, 2.032, 14.523], [6.758, 9.815, 5.861], [2.825, 8.132, 7.702], [6.126, 3.264, 9.947], [8.307, 6.558, 8.372], [2.994, 7.885, 6.094], [3.772, 8.224, 10.084], [2.667, 0.786, 10.48], [4.376, 3.607, 12.3], [8.932, 0.849, 6.911], [9.586, 6.074, 14.28], [9.318, 9.075, 5.593], [3.603, 5.219, 7.172], [0.397, 2.699, 7.164], [4.455, 2.186, 7.559], [5.073, 0.924, 6.722], [5.211, 4.083, 11.018], [0.467, 4.997, 11.697], [5.297, 2.321, 8.958], [10.45, 8.149, 7.701], [1.056, 3.74, 8.272], [4.925, 7.623, 12.294], [9.045, 8.014, 8.53], [8.076, 9.159, 7.952], [2.17, 5.591, 23.449], [8.665, 8.136, 15.33], [9.166, 5.591, 23.445], [8.064, 6.132, 16.148], [0.312, 9.438, 18.0], [3.886, 5.682, 19.284], [5.499, 6.868, 18.577], [7.622, 0.393, 19.365], [9.159, 2.782, 23.505], [2.165, 0.341, 23.455], [0.417, 1.633, 23.083], [0.421, 0.379, 21.499], [9.14, 3.201, 18.053], [9.172, 9.47, 21.985], [9.171, 0.342, 23.456], [0.416, 3.105, 21.696], [3.918, 6.881, 23.081], [8.151, 0.47, 15.373], [4.003, 4.287, 17.651], [5.668, 8.031, 23.508], [7.334, 5.898, 19.333], [5.663, 0.34, 23.441], [1.938, 8.185, 18.304], [7.426, 0.374, 21.498], [2.169, 4.218, 21.977], [7.312, 4.612, 17.661], [2.412, 4.27, 19.768], [5.98, 9.086, 15.972], [5.762, 3.131, 17.509], [5.739, 10.074, 19.78], [9.163, 4.216, 21.979], [7.404, 5.627, 21.499], [0.334, 5.697, 19.396], [3.876, 0.171, 19.245], [2.086, 1.471, 19.142], [5.661, 4.221, 21.981], [2.17, 2.783, 23.506], [9.02, 4.446, 19.712], [2.168, 8.033, 23.507], [9.139, 6.939, 19.813], [0.249, 7.051, 17.931], [4.384, 1.8, 18.206], [7.422, 8.351, 21.696], [7.288, 2.006, 18.191], [5.663, 5.589, 23.459], [9.199, 9.604, 19.921], [3.906, 0.372, 21.494], [7.736, 4.351, 14.589], [5.669, 9.462, 21.978], [5.66, 2.781, 23.506], [2.118, 6.842, 19.774], [3.919, 8.348, 21.688], [9.232, 1.719, 19.691], [3.913, 1.632, 23.075], [2.368, 3.043, 17.986], [3.915, 3.095, 21.68], [5.664, 4.57, 19.83], [7.417, 6.88, 23.083], [0.421, 8.351, 21.686], [0.422, 5.628, 21.494], [7.41, 3.101, 21.686], [0.317, 0.479, 19.316], [0.421, 6.885, 23.077], [2.17, 9.469, 21.979], [3.922, 5.624, 21.497], [4.773, 7.637, 16.717], [2.145, 9.588, 19.862], [0.576, 3.952, 18.198], [7.414, 1.635, 23.077], [9.173, 8.031, 23.508], [0.812, 8.041, 14.599], [6.019, 6.192, 15.602], [6.327, 5.271, 14.063], [9.55, 4.905, 16.535], [7.848, 2.045, 13.1], [8.136, 9.691, 17.781], [5.158, 9.839, 14.136], [7.656, 9.47, 16.11], [7.013, 6.369, 12.925], [9.576, 4.29, 14.862], [7.95, 7.206, 17.75], [9.327, 8.286, 18.52], [9.732, 1.053, 15.932], [9.138, 2.69, 15.617], [3.131, 6.688, 17.478], [3.715, 9.236, 17.781], [7.554, 2.276, 14.806], [3.51, 4.875, 15.508], [3.462, 7.722, 14.99], [6.063, 2.531, 15.703]]}, "structure_after_r2SCAN": {"cell_angstrom": [10.5, 10.5, 29.0], "elements": "Si Si O O O Si O Si Si O O Si O O Si O O O O O O Si O O Si Si Si Si O O O Si O O O O Si O Si O O O O O Si O O O Si O O Si O Si O O Si O O O Si O Si O O O O O Si O Si O O O O Hf O Hf O Hf O O Hf O Hf Hf O O Hf O O O Hf O Hf O Hf O O O Hf O Hf O Hf Hf O Hf O O O O O O O O O O O O Hf O O O O Hf Hf O O Hf O O O Hf Hf Hf O Hf O O Hf O O O Al O O O Ag Al O Al O Al Al O O O Al Ag O O", "tags": "011011000100011110110110101111011001110111111100100100111010000011000100212111112222122221121212211111221112212111212121221212121222212221112211111111111111111111", "positions_angstrom": [[5.265, 9.789, 6.547], [7.554, 5.751, 9.571], [2.095, 5.633, 13.748], [4.364, 3.748, 6.952], [8.587, 5.177, 10.695], [1.59, 4.459, 12.766], [2.082, 4.79, 7.603], [4.171, 7.804, 8.561], [0.012, 1.104, 7.274], [3.995, 9.876, 12.16], [4.382, 6.175, 8.28], [0.307, 8.926, 6.283], [2.952, 1.602, 7.757], [2.377, 2.311, 15.664], [8.849, 9.063, 11.497], [8.987, 0.175, 11.327], [0.573, 0.631, 14.526], [5.263, 8.869, 7.925], [9.686, 2.762, 11.175], [9.704, 8.325, 12.674], [6.665, 4.502, 9.073], [3.774, 8.322, 11.676], [1.794, 2.935, 9.479], [0.81, 10.486, 6.386], [9.906, 7.461, 14.037], [8.231, 9.89, 6.52], [2.327, 7.264, 13.966], [6.547, 7.288, 11.86], [2.895, 3.819, 12.085], [2.385, 1.331, 13.027], [0.596, 0.721, 8.772], [8.447, 1.717, 11.51], [0.8, 3.348, 13.789], [3.448, 6.298, 5.911], [4.139, 8.991, 5.621], [7.296, 8.732, 11.877], [3.38, 0.85, 11.873], [7.34, 2.18, 10.402], [2.056, 1.378, 9.09], [2.45, 7.802, 12.411], [9.284, 8.326, 10.109], [10.457, 1.128, 17.255], [6.576, 6.808, 10.308], [5.007, 4.126, 13.597], [9.927, 4.282, 10.642], [4.626, 1.853, 12.048], [1.498, 8.148, 5.492], [10.365, 4.466, 9.079], [1.592, 1.827, 14.349], [6.758, 9.815, 5.861], [2.825, 8.132, 7.702], [6.213, 3.212, 9.911], [8.307, 6.558, 8.372], [2.994, 7.885, 6.094], [3.808, 8.167, 10.081], [2.756, 0.711, 10.382], [4.473, 3.464, 12.252], [8.932, 0.849, 6.911], [9.728, 5.841, 14.096], [9.318, 9.075, 5.593], [3.603, 5.219, 7.172], [0.397, 2.699, 7.164], [4.455, 2.186, 7.559], [5.073, 0.924, 6.722], [5.377, 4.005, 11.052], [0.557, 4.914, 11.631], [5.297, 2.321, 8.958], [10.45, 8.149, 7.701], [1.056, 3.74, 8.272], [5.01, 7.527, 12.288], [9.045, 8.014, 8.53], [8.076, 9.159, 7.952], [2.356, 5.143, 23.183], [8.775, 7.876, 15.164], [9.351, 5.143, 23.179], [8.221, 5.856, 15.976], [0.486, 9.064, 17.734], [4.052, 5.304, 19.058], [5.658, 6.521, 18.453], [7.784, 0.026, 19.119], [9.344, 2.333, 23.239], [2.35, -0.108, 23.189], [0.602, 1.184, 22.817], [0.606, -0.069, 21.233], [9.308, 2.833, 17.825], [9.358, 9.022, 21.719], [9.356, -0.106, 23.191], [0.601, 2.657, 21.431], [4.103, 6.433, 22.815], [8.242, 0.217, 15.124], [4.141, 3.931, 17.449], [5.853, 7.582, 23.242], [7.516, 5.537, 19.12], [5.849, -0.108, 23.175], [2.102, 7.807, 18.052], [7.611, -0.075, 21.233], [2.354, 3.77, 21.712], [7.488, 4.305, 17.429], [2.588, 3.865, 19.54], [6.11, 8.831, 15.792], [5.914, 2.836, 17.408], [5.915, 9.678, 19.507], [9.348, 3.768, 21.713], [7.589, 5.179, 21.233], [0.495, 5.315, 19.144], [4.043, -0.202, 19.022], [2.244, 1.072, 18.928], [5.846, 3.772, 21.716], [2.356, 2.335, 23.24], [9.188, 4.058, 19.47], [2.353, 7.585, 23.241], [9.334, 6.547, 19.579], [0.415, 6.681, 17.684], [4.538, 1.451, 18.02], [7.608, 7.903, 21.43], [7.45, 1.676, 18.004], [5.848, 5.14, 23.194], [9.362, 9.202, 19.658], [4.091, -0.077, 21.228], [7.861, 4.126, 14.435], [5.854, 9.014, 21.712], [5.846, 2.333, 23.24], [2.284, 6.444, 19.511], [4.104, 7.899, 21.422], [9.419, 1.33, 19.454], [4.098, 1.183, 22.809], [2.541, 2.657, 17.802], [4.1, 2.647, 21.414], [5.847, 4.116, 19.538], [7.602, 6.432, 22.817], [0.606, 7.903, 21.42], [0.608, 5.18, 21.228], [7.596, 2.653, 21.42], [0.48, 0.089, 19.063], [0.606, 6.436, 22.811], [2.355, 9.021, 21.714], [4.107, 5.176, 21.231], [4.97, 7.354, 16.587], [2.318, 9.177, 19.605], [0.743, 3.568, 17.977], [7.599, 1.186, 22.811], [9.358, 7.583, 23.243], [0.916, 7.821, 14.54], [6.166, 5.943, 15.493], [6.43, 5.044, 13.965], [9.724, 4.634, 16.354], [7.814, 1.896, 12.946], [8.328, 9.404, 17.517], [5.132, 9.787, 14.145], [7.777, 9.219, 15.88], [7.089, 6.211, 12.875], [9.706, 4.043, 14.689], [8.08, 6.918, 17.581], [9.511, 7.925, 18.278], [9.832, 0.763, 15.682], [9.25, 2.426, 15.433], [3.337, 6.327, 17.24], [3.865, 8.903, 17.546], [7.637, 2.058, 14.664], [3.496, 4.65, 15.397], [3.589, 7.556, 14.886], [6.174, 2.277, 15.574]]}, "run_times": ["melt and quench of 2 cells with the learned potential PET-MAD, 64 runs (162 atoms): 2,179 to 6,500 s each on 4 vCPUs (AMD EPYC, Intel Xeon).", "r²SCAN relaxation, 127 runs (162 atoms): 92 to 948 s each on 16 vCPUs (AMD EPYC, Intel Xeon).", "HSE06 single point, 4 runs (162 atoms): 328 to 1,134 s each on 16 vCPUs (AMD EPYC, Intel Xeon)."]}